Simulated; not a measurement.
{"formula": "In2ZrF6", "space_group": "C2/m", "property": "band gap under pressure", "method": {"name": "r²SCAN+rVV10, from cells of slightly less and more volume with the shape and atoms relaxed, at 0 K", "program": "dft", "known_error": "In our tests of r²SCAN on nine mostly stiff crystals without moments, the gap's dE/d ln V was on average 1.0 eV from the measured one and its dE/dP 7 meV per GPa, though a soft crystal's error per GPa can be many times that."}, "notes": ["Its molecules, chains or layers are only weakly bound to one another, so the modulus, and any slope per GPa, is rough.", "The remaining notes are on the crystal's structure and ground state.", "The gap of a halide in r²SCAN+rVV10 is typically 25 to 35% too narrow, by our tests."], "caution": "Some of these results are doubtful; see the notes after them.", "structure": {"cell": {"a": 6.785, "b": 7.546, "c": 6.791, "beta": 109.5}, "sites": [["In", "4i", 0.3603, 0, 0.6683], ["Zr", "2a", 0, 0, 0], ["F", "4i", 0.3088, 0, 0.0281], ["F", "8j", 0.0492, 0.1864, 0.2216]], "relaxed_in": "r²SCAN+rVV10", "starting_structure": "a calculated one from the Alexandria database"}, "values": {"gap_slope_with_pressure_meV_per_GPa": null, "gap_slope_with_log_volume_eV": null, "least_direct_gap_slope_with_log_volume_eV": null, "hydrostatic_bulk_modulus_GPa": 16.9}, "ground_state": {"method": "r²SCAN+rVV10", "program": "dft", "energy_above_hull_meV_per_atom": 68, "band_gap_eV": 2.69, "magnetic_order": "none"}, "notes_on_the_results": {"notes": ["With 2% less and more volume (steps of 0.02 in ln V), and the shape and atoms relaxed, the pressure changes by +0.37 and −0.31 GPa, which is a bulk modulus of 16.9 GPa. Each 1% of volume changes a by 0.20%, b by 0.19% and c by 0.72%, and the angles too.", "The r²SCAN+rVV10 gap changes by −39 meV when squeezed and by +54 meV when stretched. Those make no single slope. The squeezed side alone gives a dE/d ln V of 1.93 eV and the stretched side 2.68, and neither counts as a result.", "The least direct gap changes by −28 meV when squeezed and by +41 meV when stretched. Those make no single slope. The squeezed side alone gives a dE/d ln V of 1.42 eV and the stretched side 2.05, and neither counts as a result.", "Its elastic constants didn't settle whether the structure is mechanically stable, and these results are for it with its symmetry kept."]}, "run_times": {"this_property": ["r²SCAN+rVV10 relaxation in a fixed cell, 9 runs (9 atoms, 240 k-points): from 7 s (1 step) to 21 s (5 steps) on 16 vCPUs (AMD EPYC), summing to 2.1 min.", "r²SCAN+rVV10 single point with band energies, 3 runs (9 atoms, 63 k-points): from 9 s (bands at 46 k-points) to 11 s (bands at 80 k-points) on 4 vCPUs (AMD EPYC), summing to 30 s.", "Together these used 36 vCPU-minutes."]}}